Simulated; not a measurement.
{"molecule": "InEtCl2", "what": "The cross section and rate for the ionisation of dichloro(ethyl)indium by electrons, with its polarisability, in the gas", "formula": "C2H5Cl2In", "ligands": {"Et": "ethyl"}, "about": "Each species is calculated as one molecule in vacuum, in its lowest form found. Molecules are chosen to fill series, and some have never been made.", "series": ["The ions of MEtCl2, in the gas", "The ions of InCl2X, in the gas", "The ions of InEtX2, in the gas", "The ions of InEt₃₋ₙClₙ, in the gas", "The ions of InEtClₙ, in the gas"], "method": {"structure": "The lowest form found of the neutral, a singlet, from starts that the learned potential OrbMol-v2 proposed. It was relaxed in ωB97X-D3(BJ), in PySCF.", "cross_section": "The binary-encounter-Bethe (BEB) model of Kim and Rudd (Phys. Rev. A 50, 3954), a formula with no fitted constant, on the binding and kinetic energies of Hartree–Fock orbitals from PySCF 2.15.1. Those are in def2-TZVP. The level with the largest share (98%) of the orbital that ωB97X-D3(BJ)'s ion lacks is moved to ωB97M-V's vertical ionisation energy, as is any that lies above that, and the others keep Hartree–Fock's energies, which are often too deep. The rates depend strongly on those levels, so they're rougher than the peak. It's the total over all the ions that a collision gives, but leaves out excitation followed by autoionisation. Orbitals of like energies are listed together. Atoms beyond Ne have that basis uncontracted, and SBKJC core potentials, after Huo and Kim (Chem. Phys. Lett. 319, 576). Ionisation from those cores is left out.", "on_G₀W₀'s_levels": "The same sum, on ωB97X-D3(BJ)'s orbitals in that basis, with their binding energies from PySCF's G₀W₀ (density-fitted, by analytic continuation), and with no level moved. Each estimates a band of the photoelectron spectrum, without spin–orbit coupling, though beyond about 20 eV a real band often breaks up into satellites. Levels that DFT puts deeper than 40 eV only keep DFT's energies, and are marked so. A level's make-up is Löwdin's, in the free atoms' orbitals.", "dipole_and_polarisability": "ωB97M-V without its VV10 term, in PySCF, with all electrons in x2c-TZVPPall and diffuse functions. The polarisability is the electronic part alone, from the dipole in small static fields."}, "checks_against_measurements": ["On 13 measured peak cross sections of main-group molecules (etchants, CO2 and halides of Si, Ga, Ge and Sn), BEB on Hartree–Fock's levels is off by a mean of 1.54 Å² (20.6%), and it misses the limits that were set beforehand (20% in values, 50% in their differences, and 85% of those with the right sign). Its mean signed error is -9.8%, and its largest is 3.71 Å². Its differences between related molecules are 38% off, and 10 of the 11 that are clearly not zero have the right sign. On those 13, BEB on G₀W₀'s levels is off by 22.7%, and misses the limits too. On 7 more (alcohols, oxides of nitrogen and C2H2), which are too few to judge, the two are off by 12.5% and 20.6%, or 16.1% and 19.5% with a rough value for SiMe4.", "The rates, and the cross sections away from the peak, aren't checked.", "On 240 measured photoelectron bands up to 20 eV, of 50 small closed-shell molecules with no metal (matched in order), G₀W₀ is off by a mean of 0.24 eV (1.6%) and at most 1.0 eV, which passes the limit of 3% that was set beforehand. On 58 measured first bands of closed shells, many with heavy atoms, G₀W₀ is off by a mean of 0.15 eV (1.3%) and at most 0.5 eV, which passes the limit of 3% that was set beforehand. Radicals' aren't checked.", "On 16 measured polarisabilities (of hydrides, halides, three metallocenes and OsO4), ωB97M-V is off by a mean of 0.31 Å³ (3.6%), which passes the limit of 6% that was set beforehand, as do its trends. It had no case like this one, so this counts as unchecked."], "vertical_ionisation_energy_eV": {"ωB97M-V": 10.27, "PBE0-D3(BJ)": 9.98, "r²SCAN-D4": 9.76, "B2GP-PLYP-D3(BJ)": 10.23, "CCSD(T)": 10.35}, "Hartree–Fock_orbitals_[binding_eV,kinetic_eV,electrons]": [[10.9, 31.2, 2, "moved to the ionisation energy"], [12.0, 24.2, 4], [12.5, 22.5, 4], [13.0, 25.7, 2], [14.1, 28.1, 2], [14.7, 29.4, 2], [15.1, 25.9, 2], [16.5, 24.4, 2], [17.1, 24.6, 2], [23.2, 35.4, 2], [27.6, 60.1, 2], [28.0, 52.9, 2], [28.2, 58.3, 2], [29.2, 122.6, 4], [29.5, 100.6, 2], [30.1, 77.2, 4], [98.6, 89.6, 6], [145.8, 59.7, 2], [306.0, 435.9, 4]], "BEB_cross_section_Å²": {"12 eV": 0.227, "15 eV": 1.86, "20 eV": 5.43, "30 eV": 10.2, "50 eV": 14.2, "70 eV": 15.1, "100 eV": 14.7, "200 eV": 11.8, "500 eV": 7.0, "1000 eV": 4.28}, "its_peak": {"eV": 74, "Å²": 15.1}, "BEB_rate_coefficient_for_Maxwellian_electrons_m³_per_s": {"kT = 2 eV": {"value": 2.6e-16, "with_the_methods'_highest_and_lowest_ionisation_energies": [2.6e-16, 3e-16]}, "kT = 3 eV": {"value": 2.5e-15, "with_the_methods'_highest_and_lowest_ionisation_energies": [2.5e-15, 2.7e-15]}, "kT = 5 eV": {"value": 1.8e-14, "with_the_methods'_highest_and_lowest_ionisation_energies": [1.8e-14, 1.9e-14]}, "kT = 10 eV": {"value": 1e-13, "with_the_methods'_highest_and_lowest_ionisation_energies": [1e-13, 1e-13]}}, "on_G₀W₀'s_levels": {"G₀W₀_levels_[binding_eV,kinetic_eV,electrons,make-up]": [[10.4, 32.0, 2, "42% C 2p, 40% Cl 3p"], [11.3, 24.6, 4, "99% Cl 3p"], [11.8, 22.9, 4, "83% Cl 3p"], [12.2, 26.5, 2, "88% Cl 3p"], [13.4, 28.7, 2, "52% C 2p, 45% H 1s"], [13.8, 31.0, 2, "65% C 2p, 21% H 1s"], [14.3, 26.1, 2, "38% Cl 3p, 31% C 2p"], [15.5, 24.2, 2, "52% C 2p"], [16.0, 25.1, 2, "64% C 2p, 30% H 1s"], [20.8, 37.0, 2, "37% C 2s, 36% H 1s"], [23.6, 71.0, 2, "47% In 4d, 43% Cl 3s"], [24.4, 71.0, 4, "44% In 4d, 22% Cl 3s"], [25.6, 84.9, 2, "61% In 4d, 23% C 2s"], [25.6, 121.0, 4, "100% In 4d"], [25.8, 61.8, 4, "48% In 4d, 44% Cl 3s"], [86.2, 89.8, 6, "100% In 4p", "DFT's"], [129.4, 60.5, 2, "99% In 4s", "DFT's"], [280.1, 435.5, 4, "99% C 1s", "DFT's"]], "BEB_cross_section_Å²": {"12 eV": 0.377, "15 eV": 2.53, "20 eV": 6.49, "30 eV": 11.8, "50 eV": 16.0, "70 eV": 16.9, "100 eV": 16.3, "200 eV": 13.0, "500 eV": 7.68, "1000 eV": 4.68}, "its_peak": {"eV": 72, "Å²": 16.9}, "BEB_rate_coefficient_for_Maxwellian_electrons_m³_per_s": {"kT = 2 eV": 3.5e-16, "kT = 3 eV": 3.2e-15, "kT = 5 eV": 2.2e-14, "kT = 10 eV": 1.2e-13}, "agreement": "Its first level, at 10.45 eV, is 2% above ωB97M-V's vertical ionisation energy. Its peak is 11% above that on Hartree–Fock's levels, and its rate at kT = 3 eV is 27% above theirs."}, "in_ωB97M-V": {"dipole_moment_D": 3.93, "mean_polarisability_Å³": 13.4}, "atoms_in_ωB97X-D3(BJ)_Å": "In 0.000 0.000 0.000; C 0.479 -2.260 1.991; C -0.525 -1.139 1.719; H 0.555 -2.948 1.146; H 1.482 -1.868 2.176; H 0.181 -2.840 2.868; H -0.596 -0.444 2.559; H -1.531 -1.529 1.547; Cl 1.806 -0.593 -1.329; Cl -1.049 1.901 -0.799", "run_times": ["ωB97X-D3(BJ) relaxations of a neutral species, with its vibrations, and its single points in four functionals and with spin–orbit coupling, and its ions at that structure, its Hartree–Fock orbitals and its dipole in small fields, in PySCF (10 atoms): 443 s on 8 vCPUs (AMD EPYC).", "ωB97X-D3(BJ) single points of a neutral and its cation, with the neutral's Hartree–Fock orbitals and G0W0 levels, in PySCF (10 atoms): 104 s on 4 vCPUs (AMD EPYC)."]}